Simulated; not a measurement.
{"formula": "Ba4InSn3", "space_group": "Pmm2", "property": "orbital make-up of the electronic states", "method": {"name": "r²SCAN, with Löwdin's projections of the states", "program": "our DFT code", "known_error": "In our tests on 61 crystals, our DFT code and VASP agreed within 0.05 eV on a centre and 1 point on a share nine times in ten, but another choice of orbitals often changes a share by 10 to 60% of itself, and typically moves a centre by 0.1 eV, or by 0.3 for an early metal's d and 0.7 for a metal's p."}, "notes": ["Our DFT code projects the states on free atoms' orbitals, made orthogonal by Löwdin's method, and our own script averages over energy, so counts and shares are approximate.", "A shell's centre is the mean energy of the middle 80% of its filled states, over all its element's atoms, and its marks are the means around their 10% and 90% points. Its count includes its share of the bonds, so a formally empty shell has one too.", "Energies are from the Fermi level, and states are counted down to −17 eV. A shell may have gaps between its marks, so its centre is a mean and needn't be a level. Weight in a distant band can pull a mark far out, and the centre too.", "Densities of states are of both spins, and are converged to about 5%, except beside narrow peaks and in dips. Those at the Fermi level are averaged over about 0.1 eV, so beside a steep edge they take in its tail.", "The rest of the states lies in shells that aren't named, such as most elements' outer s, or in no orbital, as between the atoms. Most metals' empty p shells aren't projected on, so their neighbours' counts and shares take in part of that weight.", "The empty d shell of Ba is projected on for the shares, and not for the counts.", "The d shell of Ba is wide enough to take in part of the neighbours' states, so its weight at the Fermi level can be too high.", "These states are calculated without spin–orbit coupling, which would split Ba 5p, In 5p and Sn 5p."], "structure": {"cell": {"a": 4.762, "b": 5.31, "c": 12.83}, "sites": [["Ba", "1a", 0, 0, 0], ["Ba", "1b", 0, 0.5, 0.4952], ["Ba", "1c", 0.5, 0, 0.2698], ["Ba", "1d", 0.5, 0.5, 0.7707], ["In", "1a", 0, 0, 0.7033], ["Sn", "1b", 0, 0.5, 0.2046], ["Sn", "1c", 0.5, 0, 0.5618], ["Sn", "1d", 0.5, 0.5, 0.0635]], "relaxed_in": "r²SCAN", "starting_structure": "a calculated one, made by putting other elements into a structure from the Materials Project or the Crystallography Open Database and relaxing it with the learned potential PET-OMat"}, "values": {"filled_shells": {"Ba 5p": {"electrons_per_atom": 6.0, "centre_eV": -14.1, "lower_mark_eV": -14.3, "upper_mark_eV": -13.9}, "In 5s": {"electrons_per_atom": 1.5, "centre_eV": -4.92, "lower_mark_eV": -7.4, "upper_mark_eV": -2.7}, "In 5p": {"electrons_per_atom": 2.8, "centre_eV": -1.22, "lower_mark_eV": -6.3, "upper_mark_eV": -0.1}, "Sn 5s": {"electrons_per_atom": 1.6, "centre_eV": -6.9, "lower_mark_eV": -8.5, "upper_mark_eV": -4.3}, "Sn 5p": {"electrons_per_atom": 3.6, "centre_eV": -1.57, "lower_mark_eV": -4.8, "upper_mark_eV": -0.6}}, "states_at_the_fermi_level_per_eV_per_atom": 0.41, "mean_states_per_eV_per_atom_in_ranges_from_the_fermi_level": {"−1.5 to 0 eV": 0.79, "−0.3 to 0 eV": 0.52, "0 to 0.3 eV": 0.26, "0 to 1.5 eV": 0.65}, "shares_at_the_fermi_level_percent": {"Ba 5d": 47, "In 5p": 30, "Sn 5p": 17, "Sn 5s": 1, "the rest": 5}, "states_at_the_fermi_level_per_eV_per_atom_of_its_element": {"Ba 5d": 0.39, "In 5s": 0.015, "In 5p": 0.98, "Sn 5s": 0.009, "Sn 5p": 0.18}}, "ground_state": {"method": "r²SCAN", "program": "our DFT code", "energy_above_hull_meV_per_atom": 10, "magnetic_order": "none"}, "notes_on_the_results": {"notes": ["Within 1.5 eV of the Fermi level the density of states, per eV and atom and averaged over about 0.1 eV, is highest (1.13) at −0.70 eV. It stays above half of that from −2.23 to −0.43 eV, which reaches beyond those 1.5 eV. Within 1.5 eV of the Fermi level it is lowest (0.25) at +0.20 eV."]}, "run_times": {"this_property": ["Our DFT code, r²SCAN single point with density of states, 2 runs (8 atoms, 168 k-points, 910-point k-mesh for the density of states): 46 to 49 s each on 16 vCPUs (AMD EPYC).", "Of these, the runs added for the analysis of the shells (methods run: r²SCAN) used 12 vCPU-minutes.", "Of these, the runs added for the analysis of the Fermi level (methods run: r²SCAN) used 13 vCPU-minutes.", "A calculation may also rest on runs that weren't added for it."]}}